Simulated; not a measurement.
{"formula": "Mo0.75Pt0.25S2", "space_group": "R3m", "property": "random alloy", "of": {"alloy": "Mo1-xPtxS2", "x": 0.25}, "method": {"name": "r²SCAN+rVV10 on a special quasirandom cell of 60 atoms, at 0 K and without the entropy of mixing; the gap is HSE06's without spin–orbit coupling, from that cell's highest filled level to its lowest empty one", "program": "The DFT code, and icet 4.0 for the arrangement", "known_error": "We have no test on such magnets, and in our tests on 44 magnetic insulators of 3d metals HSE06 missed the measured gap by 0.7 eV on average."}, "notes": ["The gap is that of one small arrangement, whose outermost levels may lie on a few atoms, so it can differ in a larger cell.", "Without a U, r²SCAN's gap in a compound with moments on an open d shell can be several times too narrow, or missing.", "HSE06 can hold up the moments of an open d shell, and open a false gap in a compound that is really a metal, or make a real gap far too wide.", "Spin–orbit coupling is left out, which may narrow the gap.", "The distances are means over each shared site's 6 nearest atoms in the structure that is given, and leave out any bond that the cell has formed since.", "The formation energy is relative to bcc Mo, fcc Pt and orthorhombic S₈."], "caution": "Some of these results are doubtful; see the notes after them.", "values": {"band_gap_eV": 0.59, "mixing_energy_meV_per_atom": 30.7, "interaction_parameter_eV_per_shared_site": 0.492, "formation_energy_eV_per_atom": -0.673, "net_spin_moment_μB_per_atom": 0.03, "mean_sizes_of_spin_moments_in_atomic_spheres_μB": {"Mo": 0.09}, "density_g_per_cm3": 5.32, "volume_Å3_per_atom": 19.23, "volume_above_vegards_law_percent": 6.5, "mean_lengths_of_the_given_structures_bonds_Å": {"Mo–S": 2.42, "Pt–S": 2.57}}, "structure": {"cell": {"a": 3.264, "c": 18.763}, "sites": [[{"Mo": 0.75, "Pt": 0.25}, "3a", 0, 0, 0], ["S", "3a", 0, 0, 0.2484], ["S", "3a", 0, 0, 0.4118]], "relaxed_in": "r²SCAN+rVV10", "starting_structure": "one between the relaxed MoS2 and PtS2, both begun in the structure of MoS2, which is a measured one from the Crystallography Open Database"}, "ground_state": {"method": "r²SCAN+rVV10", "program": "dft", "energy_above_hull_meV_per_atom": 181}, "notes_on_the_results": {"notes": ["The cell didn't keep the structure that is given, since its atoms lie 0.32 Å (rms) from their sites, so its values are those of a distorted form.", "PtS2 keeps this space group, but differs much from MoS2 in its atoms' places or its cell's shape, and the mixing energy and Vegard's law are taken from that form.", "Among measured and predicted phases the hull is of MoS2 (P6_3/mmc) and PtS2 (P-3m1), and lies 150 meV per atom below those end members.", "Neither end member was found to have moments, and the cell was started with parallel spins on Pt. Another cell, which was started without spin, gave a mixing energy of 32.1 meV per atom, at x = 0.25. No other start was tried, so a lower state may exist.", "The structure is the supercell's average, in MoS2's symmetry, and the atoms lie up to 0.84 Å from its sites. A learned potential took the relaxation's first steps, and DFT finished it."]}, "run_times": {"this_property": ["r²SCAN+rVV10 single point (3 atoms, 196 k-points, spin-polarised): 3 s on 4 vCPUs (AMD EPYC).", "r²SCAN+rVV10 relaxation, 2 runs (3 atoms): 4 s (196 k-points, 8 steps) and 4 s (722 k-points, 3 steps) on 4 vCPUs (AMD EPYC).", "r²SCAN+rVV10 single point with band energies, 2 runs (3 atoms, 196 k-points): 3 s (bands at 38 k-points) and 4 s (bands at 151 k-points) on 4 vCPUs (AMD EPYC).", "The learned potential PET-MAD, first guess at the structure, which DFT may not use (3 atoms): 13 s on 4 vCPUs (AMD EPYC).", "r²SCAN+rVV10 single point, 8 runs: from 7 s (3 atoms, 784 k-points, light settings) to 14 s (3 atoms, 700 k-points, spin-polarised, light settings) on 4 vCPUs (Intel Xeon), summing to 81 s.", "r²SCAN+rVV10 single point, 4 runs: from 10 s (6 atoms, 350 k-points, spin-polarised, light settings) to 12 min (60 atoms, 96 k-points, spin-polarised) on 16 vCPUs (Intel Xeon), summing to 16 min.", "r²SCAN+rVV10 relaxation, 4 runs (3 atoms): from 10 s (864 k-points, 2 steps) to 18 s (864 k-points, 9 steps) on 4 vCPUs (Intel Xeon), summing to 49 s.", "r²SCAN+rVV10 relaxation, 3 runs: from 18 s (3 atoms, 4,000 k-points, 6 steps) to 10 min (60 atoms, 36 k-points, spin-polarised, 6 steps) on 16 vCPUs (Intel Xeon), summing to 12 min.", "r²SCAN+rVV10 single point with band energies (3 atoms, 864 k-points, bands at 396 k-points): 11 s on 4 vCPUs (Intel Xeon).", "r²SCAN+rVV10 single point with band energies, 3 runs (60 atoms, 96 k-points, spin-polarised): from 9.4 min (bands at 45 k-points) to 19 min (bands at 107 k-points) on 16 vCPUs (Intel Xeon), summing to 41 min.", "The learned potential PET-OMat, relaxations of the shaken end members, with the choice of their supercell (60 atoms): 2.8 min on 4 vCPUs (AMD EPYC).", "icet and the learned potential PET-OMat, search for a special quasirandom structure, and its relaxation to start DFT from (60 atoms): 76 s on 4 vCPUs (AMD EPYC).", "r²SCAN+rVV10 relaxation, unconverged, 6 runs (60 atoms, 36 k-points): from 3.8 min (6 steps) to 18 min (spin-polarised, 6 steps) on 16 vCPUs (Intel Xeon), summing to 57 min.", "HSE06 single point with band energies (60 atoms, 8 k-points, bands at 3 k-points, spin-polarised): 8.5 min on 32 vCPUs (Intel Xeon).", "PBEsol+U single point, 4 runs (60 atoms, 4 k-points, spin-polarised): 14 to 48 s each on 16 vCPUs, summing to 2.3 min.", "PBEsol+U search for the lowest filling of the orbitals (60 atoms, 4 k-points, spin-polarised, light settings): 6.5 min on 16 vCPUs (Intel Xeon).", "HSE06 single point with band energies, with its SCF unconverged, 2 runs (60 atoms, 8 k-points, bands at 3 k-points, spin-polarised): 24 to 46 min each on 32 vCPUs (Intel Xeon).", "Together these used 78 vCPU-hours.", "Its runs, timed or not, include those on its pure end members."]}}